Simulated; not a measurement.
{"formula": "Mn2Zn5Ga", "space_group": "Pbam", "property": "magnetic moments under pressure", "method": {"name": "r²SCAN, from cells of slightly less and more volume with the shape and atoms relaxed, at 0 K", "program": "dft", "known_error": "In our tests of r²SCAN on three strongly magnetic metals, the net moment's fall with pressure was within 12% of the measured one in two of them, but three times too small in YFe₂, and in 29 crystals whose d ln m/d ln V was 1 or more, another meta-GGA found no magnetic order in half, and typically differed by a factor of two in the rest."}, "notes": ["The remaining notes are on the crystal's structure and ground state.", "r²SCAN can give a metal moments that are too large, or that the real one lacks, and can choose the wrong order."], "caution": "The crystal's structure or ground state is in some doubt; see the notes after the results.", "structure": {"cell": {"a": 5.498, "b": 10.743, "c": 3.79}, "sites": [["Mn", "4g", 0.2392, 0.3752, 0], ["Zn", "2b", 0, 0, 0.5], ["Zn", "4g", 0.2382, 0.1262, 0], ["Zn", "4h", 0.0091, 0.7517, 0.5], ["Ga", "2d", 0, 0.5, 0.5]], "relaxed_in": "r²SCAN", "starting_structure": "a calculated one from the Alexandria database"}, "values": {"log_moment_slope_with_log_volume": 0.82, "hydrostatic_bulk_modulus_GPa": 91.6}, "ground_state": {"method": "r²SCAN", "program": "dft", "energy_above_hull_meV_per_atom": 0, "magnetic_order": "antiferromagnetic"}, "notes_on_the_results": {"notes": ["With 2% less and more volume (steps of 0.02 in ln V), and the shape and atoms relaxed, in the same magnetic order, the pressure changes by +1.92 and −1.74 GPa, which is a bulk modulus of 91.6 GPa. Each 1% of volume changes a by 0.36%, b by 0.29% and c by 0.35%.", "The integral of the spin density's size, which is 1.01 μB per atom, changes by −1.67% when squeezed and by +1.60% when stretched, so d ln m/d ln V is 0.82.", "The remaining notes are on the crystal's structure and ground state.", "A non-collinear magnetic order, of which none was calculated, is likely to be lower.", "Against the structure on which the magnetic orders were first compared, the lowest one's relaxation strains the crystal by up to 1.5% and shifts atoms by up to 0.04 Å."]}, "run_times": {"this_property": ["r²SCAN relaxation in a fixed cell, 8 runs (32 atoms, 210 k-points, spin-polarised): from 26 s (1 step) to 2.2 min (3 steps) on 16 vCPUs, summing to 9.9 min."]}}